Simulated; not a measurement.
{"formula": "Co2GaGe2", "space_group": "C2/c", "property": "plasma frequency and Fermi velocity", "method": {"name": "r²SCAN", "program": "The DFT code and BoltzTraP2 26.3.1", "known_error": "In our tests on 28 metals, its plasma frequencies missed the measured ones by 13% in the median and were mostly too high, most of all in the magnets Fe and FeSn, at 1.7 and 2.6 times the measured."}, "notes": ["BoltzTraP2 interpolated the bands from 1579 irreducible k-points. The sums over the Fermi surface are at 300 K, without spin–orbit coupling. The plasma frequency is Drude's, unscreened. All electrons are taken to have one mean free path λ, which isn't calculated. Correlations that make electrons heavier are left out.", "These are the figures of the magnetic order that is given, and can change much with that order.", "The remaining notes are on the crystal's structure and ground state.", "r²SCAN puts the magnetic metals Cr, Fe and Co too low in energy beside many of their compounds, so one that has been made can seem unstable, most of all where that element is among its competing phases.", "r²SCAN can give a metal moments that are too large, or that the real one lacks, and can choose the wrong order."], "caution": "Some of these results are doubtful; see the notes after them.", "structure": {"cell": {"a": 8.827, "b": 7.56, "c": 4.712, "beta": 115.04}, "sites": [["Co", "4e", 0, 0.0688, 0.25], ["Co", "4e", 0, 0.7071, 0.25], ["Ga", "4e", 0, 0.3867, 0.25], ["Ge", "8f", 0.2186, 0.1074, 0.1083]], "relaxed_in": "r²SCAN", "starting_structure": "a calculated one from the Alexandria database"}, "values": {"plasma_frequency_eV": 1.23, "rms_fermi_velocity_1e5_m_per_s": 1.67, "resistivity_times_mean_free_path_1e-16_ohm_m2": 63.1, "lowest_plasma_frequency_eV": 0.99, "highest_plasma_frequency_eV": 1.47, "resistivity_times_mean_free_path_along_best_axis_1e-16_ohm_m2": 53.9, "resistivity_times_mean_free_path_along_worst_axis_1e-16_ohm_m2": 82.0}, "ground_state": {"method": "r²SCAN", "program": "dft", "energy_above_hull_meV_per_atom": 130, "magnetic_order": "antiferromagnetic"}, "notes_on_the_results": {"notes": ["The plasma frequency is 1.47 eV at 10° from c, 1.17 along b and 0.99 at 10° from the normal to the bc plane, with a root mean square of 1.23. On their own k-mesh, these sums have 0.30 states per eV and atom at the Fermi level.", "The resistivity times λ is 53.9 × 10⁻¹⁶ Ω m² at 17° from c, 59.5 along b and 82.0 at 17° from the normal to the bc plane, with a harmonic mean of 63.1.", "In this method it has few carriers, whose number rests on a slight overlap of the bands, so these figures are only rough.", "The remaining notes are on the crystal's structure and ground state.", "Another structure of this formula, one from Alexandria in space group P-3m1, lies 80 meV per atom below the crystal."]}, "run_times": {"this_property": ["r²SCAN single point with band energies, 11 runs (20 atoms, 350 k-points, spin-polarised): from 36 s (bands at 84 k-points) to 2.0 min (bands at 320 k-points) on 16 vCPUs (AMD EPYC), summing to 17 min.", "BoltzTraP2, band interpolation and Boltzmann transport, 4 runs (20 atoms, 14 bands): from 3 s (84 irreducible k-points) to 11 s (1,579 irreducible k-points) on 4 vCPUs (AMD EPYC), summing to 21 s.", "Together these used 4.6 vCPU-hours."]}}